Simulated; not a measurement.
{"formula": "Ca2Mg3Sn4", "space_group": "Cmce", "property": "Mössbauer parameters", "of": {"nucleus": "119Sn"}, "method": {"name": "r²SCAN", "program": "dft", "known_error": "In our tests its isomer shifts missed 27 measured ones by 0.12 mm/s on average, and its splittings were typically a quarter off, and too large for tin(II)."}, "notes": ["The parameters are for atoms at rest. Velocities are for the γ ray of 23.87 keV. The splitting has the sign of eQVzz, for the excited level's tabulated quadrupole moment Q of −132 mb (Stone, IAEA, INDC(NDS)-0833, 2021). A site's number counts its element's sites in the structure's order.", "The isomer shift is against CaSnO₃ or SnO₂, from the density at the nucleus by a straight line that is fitted to the measured shifts of 27 sites. How well it ranks similar crystals hasn't been tested.", "Spin–orbit coupling is left out, which can move the gradients at and beside Sn. In our tests it moved some heavy elements' by next to nothing, and Bi's in Bi₂Se₃ by over half.", "Where the asymmetry is near 1, the signs and Vzz's axis say little."], "values": {"sites": {"Sn1": {"isomer_shift_mm_per_s": 2.25, "quadrupole_splitting_mm_per_s": -1.27, "Vzz_1e21_V_per_m2": 15.3, "asymmetry": 0.04, "Vzz_axis": "along a"}, "Sn2": {"isomer_shift_mm_per_s": 2.23, "quadrupole_splitting_mm_per_s": 0.51, "Vzz_1e21_V_per_m2": -5.55, "asymmetry": 0.81, "Vzz_axis": "at 79° to its shortest bond (to Mg)"}}, "mean_isomer_shift_mm_per_s": 2.24}, "structure": {"cell": {"a": 6.393, "b": 17.043, "c": 8.684}, "sites": [["Ca", "8f", 0, 0.1105, 0.4127], ["Mg", "4a", 0, 0, 0], ["Mg", "8e", 0.25, 0.2821, 0.25], ["Sn", "8e", 0.25, 0.451, 0.25], ["Sn", "8f", 0, 0.1838, 0.0403]], "relaxed_in": "r²SCAN", "starting_structure": "a calculated one from the Alexandria database"}, "ground_state": {"method": "r²SCAN", "program": "dft", "energy_above_hull_meV_per_atom": 123, "magnetic_order": "none"}, "notes_on_the_results": {"notes": ["By Löwdin's projections, Sn1's valence shell holds 1.63 s and 3.34 p electrons, of which the p orbital along the axis of Vzz holds 0.89 electrons, and the two across it 1.22 each on average; Sn2's valence shell holds 1.69 s and 3.55 p electrons, of which the p orbital along the axis of Vzz holds 1.26 electrons, and the two across it 1.14 each on average. These counts move charge from anions to cations, so they compare only between sites with like neighbours, and to about 0.03 electron. In our tests such counts followed large changes of a gradient, but not always those of about 10%. In a few test crystals an s electron was worth about +3.6 mm/s of shift, and a p electron −0.4."]}, "run_times": {"this_property": ["r²SCAN single point with electric field gradients, 2 runs (18 atoms): 23 s (192 k-points) and 33 s (400 k-points) on 16 vCPUs (Intel Xeon).", "r²SCAN single point (18 atoms, 192 k-points): 33 s on 16 vCPUs (Intel Xeon).", "Together these used 24 vCPU-minutes."]}}